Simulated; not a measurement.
{"formula": "Ag2PbPuCl8", "space_group": "P-1", "property": "effective masses", "method": {"name": "r²SCAN+rVV10 without spin–orbit coupling or phonons, as the bare bands' conductivity masses, averaged over each edge's carriers at 300 K", "program": "The DFT code and BoltzTraP2 26.3.1", "known_error": "We have no test on magnets or on bands as narrow as its electrons', whose masses depend strongly on the functional, and whose real carriers often hop as small polarons."}, "notes": ["A carrier's mass is the harmonic mean over directions.", "The distance to the next band is the least at one k-point, among the states within 0.1 eV of the edge.", "A density-of-states mass is that of one band with both spins which would hold as many carriers.", "The moments are held in their order, which a real crystal may have lost at 300 K. Another order, even of nearly the same energy, can halve or double a heavy mass.", "Values are capped at 50 mₑ. A heavier mass is only rough, and the interpolation's noise can make it far too light.", "In reality an actinide's 5f bands are much changed by spin–orbit coupling and by correlation, which are left out, so the figures for any edge that is made of them are only a rough guide.", "Coordinates of k are in the reciprocal axes of the conventional cell.", "The remaining notes are on the crystal's structure and ground state.", "A partly filled 5f shell has several states in r²SCAN, and a calculation can end in one that is up to 0.1 eV per atom above the lowest, with another gap and another ranking of the magnetic orders.", "r²SCAN puts the filled 5f levels of plutonium too high and the empty ones too low, so the real gap may be much wider than r²SCAN's, as it was by 1.5 to 2 eV in our tests of three dioxides.", "The ground state's two gaps alone don't show whether spin–orbit coupling has inverted the bands.", "r²SCAN+rVV10 can choose the wrong magnetic order, or give one to a crystal that really has none."], "caution": "Some of these results are doubtful; see the notes after them.", "values": {"electron_mass_mₑ": 33, "electron_masses_by_direction_mₑ": {"at 10° from [110]": 17, "at 13° from c": 48, "at 13° from [1−10]": "over 50"}, "electron_density_of_states_mass_mₑ": 12, "effective_density_of_conduction_states_at_300_K_per_cm3": 1.1e+21, "conduction_bottom_at": "Γ", "distance_to_the_next_conduction_band_of_its_spin_eV": 0.22, "distance_to_the_conduction_bottom_of_the_other_spin_eV": 1.3, "hole_mass_mₑ": 1.6, "hole_masses_by_direction_mₑ": {"at 2° from [110]": 0.57, "along c": 11, "at 4° from [1−10]": 16}, "hole_density_of_states_mass_mₑ": 4.3, "effective_density_of_valence_states_at_300_K_per_cm3": 2.2e+20, "valence_top_at": "near k = (0.19, 0.38, −0.46)", "distance_to_the_next_valence_band_of_its_spin_eV": 0.05, "distance_to_the_valence_top_of_the_other_spin_eV": 0.01}, "structure": {"cell": {"a": 6.128, "b": 6.37, "c": 8.377, "alpha": 89.85, "beta": 90.11, "gamma": 91.7}, "sites": [["Ag", "2i", 0.4923, 0.4964, 0.7557], ["Pb", "1a", 0, 0, 0], ["Pu", "1b", 0, 0, 0.5], ["Cl", "2i", 0.2359, 0.8372, 0.2729], ["Cl", "2i", 0.2435, 0.8461, 0.7284], ["Cl", "2i", 0.2616, 0.3331, 0.5029], ["Cl", "2i", 0.266, 0.3603, 0.0058]], "relaxed_in": "r²SCAN+rVV10", "starting_structure": "a calculated one from the Alexandria database"}, "ground_state": {"method": "r²SCAN+rVV10", "program": "dft", "energy_above_hull_meV_per_atom": 47, "magnetic_order": "ferromagnetic", "kind_of_order_is_decided_in_this_method": false}, "notes_on_the_results": {"notes": ["Electrons, whose edge lies at Γ: 16.7 mₑ at 10° from [110], 48.2 at 13° from c and 88 at 13° from [1−10], with a harmonic mean of 32.6. Their density-of-states mass, that of one band with both spins which would hold as many carriers as all their valleys do, is 12.3 mₑ. At the edge's own wavevector, the next band of its spin lies 0.28 eV higher. Among the states within 0.1 eV of the edge, that vertical distance falls to about 0.22 eV. The other spin's edge lies about 1.30 eV higher.", "HSE06 puts the valence top at zone-boundary point k = (0, 0.5, 0.5), so the holes' masses may differ from these.", "The gap of these bands, 0.25 eV, is well under HSE06's, 0.87, so their edges may be other states than the real ones, or have other shapes.", "The remaining notes are on the crystal's structure and ground state.", "The ground state's moments on plutonium are the spins alone, without the orbital moments that spin–orbit coupling brings. The real moments on plutonium, and their order, may be quite different, or they may vanish.", "The magnetic order is undecided, since the lowest states are too close to rank with confidence."]}, "run_times": {"this_property": ["r²SCAN+rVV10 single point with band energies, 6 runs (12 atoms, 120 k-points, spin-polarised): from 4.2 min (bands at 289 k-points) to 8.3 min (bands at 268 k-points) on 16 vCPUs, summing to 42 min.", "BoltzTraP2, band interpolation and Boltzmann transport (12 atoms, 7 bands, 606 irreducible k-points): 6 s on 4 vCPUs (AMD EPYC).", "Together these used 11 vCPU-hours."]}}